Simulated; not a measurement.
{"formula": "Sr2Ca5Sn3N2", "space_group": "Cmmm", "property": "band gap", "method": {"name": "HSE06, without phonons or spin–orbit coupling, but for the values that name the coupling", "program": "dft", "known_error": "In our tests HSE06 closed several narrow gaps, of up to 0.3 eV, and an optical one of 0.75 eV. A zero can also be false where the real crystal has a lower symmetry."}, "notes": ["The calculation keeps the crystal's symmetry, so it could miss a gap that needs orbitals or charges to order, or atoms to pair."], "structure": {"cell": {"a": 4.863, "b": 25.144, "c": 5.018}, "sites": [["Sr", "4i", 0, 0.1955, 0], ["Ca", "2a", 0, 0, 0], ["Ca", "4i", 0, 0.4072, 0], ["Ca", "4j", 0, 0.0897, 0.5], ["Sn", "2c", 0.5, 0, 0.5], ["Sn", "4j", 0, 0.2909, 0.5], ["N", "4i", 0, 0.0981, 0]], "relaxed_in": "r²SCAN", "starting_structure": "a calculated one from the Open Quantum Materials Database"}, "values": {"band_gap_eV": 0.0, "band_gap_with_spin_orbit_eV": 0.0}, "ground_state": {"method": "r²SCAN", "program": "dft", "energy_above_hull_meV_per_atom": 6, "band_gap_eV": 0.0, "band_gap_with_spin_orbit_eV": 0.0, "magnetic_order": "none"}, "notes_on_the_results": {"notes": ["The valence and conduction bands overlap, by at least 0.56 eV.", "When HSE06 is made self-consistent with spin–orbit coupling, any gap is still under 0.05 eV."]}, "run_times": {"this_property": ["HSE06 single point with band energies (12 atoms, 72 k-points, bands at 4 k-points): 33 s on 16 vCPUs (AMD EPYC).", "HSE06+SOC single point with band energies (12 atoms, 72 k-points, bands at 3 k-points): 2.8 min on 32 vCPUs (AMD EPYC).", "Together these used 97 vCPU-minutes."]}}